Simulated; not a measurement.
{"formula": "FeTiNbO6", "space_group": "P4_2nm", "property": "Bader charges", "method": {"name": "r²SCAN+U (U = 2.5 eV on Fe and 1.4 eV on Ti), with Bader's analysis of the density", "program": "our DFT code", "known_error": "In our tests on over 100 crystals, our DFT code's and VASP's mean charges of an element differed by 0.01 e in the median, and by about 0.3 e at most, in perchlorates, where our DFT code's match a calculation with all the electrons."}, "notes": ["A Bader charge is not an oxidation state: in a salt it's usually smaller, and in an alloy it also counts how the atoms share the space.", "Our own script averages the atoms' charges, and gives any maximum of the density on a bond between two like atoms of a non-metal or metalloid to those atoms.", "The remaining notes are on the crystal's structure and ground state.", "In our tests on oxides, the gap in r²SCAN with a U missed measured ones by 0.5 eV on average, and was about as often too wide as too narrow.", "r²SCAN+U can choose the wrong magnetic order, or give one to a crystal that really has none."], "values": {"mean_charges_e": {"Fe": 1.99, "Ti": 2.43, "Nb": 2.91, "O": -1.22}, "mean_basin_volumes_Å3": {"Fe": 7.6, "Ti": 6.8, "Nb": 8.9, "O": 12.5}}, "structure": {"cell": {"a": 4.657, "c": 9.05}, "sites": [["Fe", "2a", 0, 0, 0], ["Ti", "2a", 0, 0, 0.3319], ["Nb", "2a", 0, 0, 0.6661], ["O", "4c", 0.1928, 0.1928, 0.4973], ["O", "4c", 0.1966, 0.1966, 0.1695], ["O", "4c", 0.2003, 0.2003, 0.8284]], "relaxed_in": "r²SCAN+U (U = 2.5 eV on Fe and 1.4 eV on Ti)", "starting_structure": "a calculated one from the Materials Project"}, "ground_state": {"method": "r²SCAN+U", "program": "our DFT code", "energy_above_hull_meV_per_atom": 23, "magnetic_order": "antiferromagnetic"}, "run_times": {"this_property": ["Our DFT code, r²SCAN+U single point with Bader charges (36 atoms, 96 k-points, spin-polarised): 84 s on 16 vCPUs (AMD EPYC)."]}}